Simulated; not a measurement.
{"conductor": "TiSi2 (C54)", "space_group": "Fddd", "boundary": "(131) twin boundary", "disorientation_deg": 67, "guest": "Ta in place of Si", "series": ["The resistance that guests add to the (131) twin boundary of TiSi2 (C54)", "The resistance that Ta adds to conductors' grain boundaries"], "method": "Landauer transmission at zero bias between two semi-infinite perfect crystals, from plane-wave PAW DFT in our DFT code, in r²SCAN, PBEsol and LAK (the meta-GGA of Lebeda, Aschebrock and Kümmel), all on one structure. The junction's potential comes from a slab of 132 atoms, with about 15 Å or more of each crystal, k-points that span 38 Å or more, a Gaussian smearing of 0.1 eV and no search for lower electronic states. Each crystal's potential comes from a bulk run of its own. The plane waves fade out smoothly around 360 eV in r²SCAN, 330 eV in PBEsol and 570 eV in LAK. The conductance per area, G, is averaged over the electrons' energies at 300 K, with the atoms at rest, and is summed over 819 inequivalent k-points in r²SCAN, which the program refined. With G₁ and G₂ the perfect crystals' ballistic conductances, the specific resistance is 1/G − (1/G₁ + 1/G₂)/2, a formula that takes the arriving electrons' directions to be randomised. 1 fΩ m² is 10⁻¹⁵ Ω m². Those sizes and methods are of the cell with 2.74 guests per nm². The clean boundary has the same cutoffs, in its own repeat.", "structure_found_by": "The clean boundary is flat, ordered and at 0 K. 1,175 trials on interatomic potentials, ranked by the learned potential PET-MAD, proposed its forms, at the crystal's own composition. r²SCAN relaxed the best in a periodic bicrystal, whose boundaries are about 14 Å apart, and this is the lowest that ended soundly, or the simplest that ties with it. It was then set between two perfect crystals at r²SCAN's lattice, which were held at the offset of that bicrystal's grains, and r²SCAN relaxed the 21 Å between them again, in a slab with about 7 Å or more of each. At 1.37 guests per nm², a learned potential proposed the guest's sites, r²SCAN relaxed 7 of them, and the lowest sound one was taken. Each denser cell starts from that site in a smaller repeat, with no new search, so it needn't be the lowest form at its coverage, and whether it would form wasn't calculated. Every cell was relaxed as a bicrystal with guests at one of its two boundaries, whose grains could part and slide, and then between perfect crystals as the clean one was. The guests are an ordered array, and not a random one. The dilute guest had no moment over 0.1 μB, so no cell has spin.", "tests": "On 15 ordered grain boundaries in 11 conductors, 25 Å of each crystal in the slab changed the resistance by at most 0.5%. Relaxing a region about 10 Å thicker around each of those boundaries changed its resistance by at most 2%. As a second code, SIESTA with TBtrans repeated 200 of our smaller ordered boundaries in PBEsol, on the same structures and by the same formula. Of those, 95 had a guest, and 183 were drawn at random. It gave no result on 2 more. Our DFT code's whole resistance differed from SIESTA's by a median 1.3%, and by at most 20%. In seven null tests, in which the guest was the host's own atom in a shaken supercell, the resistance came within 1.5% of the clean boundary's, and our margin for a real change is twice that. Without the refined run, what the guests add in the main method moved by a median 0.2% of the clean boundary's resistance, and by at most 3%, in 51 cells of 19 cases. A null test at copper's coherent twin was then 3.6% off, so without that run the margin is 7% at a boundary that reflects under a tenth.", "lab_check": "We found no usable measurement of what a known amount of an impurity adds to a boundary's resistance. On elemental metals' clean boundaries this method missed its lab check, as in earlier studies, since real polycrystals resisted up to several times as much.", "the_dilute_site": {"about": "In r²SCAN, PBEsol and RPBE, on r²SCAN's structures, scaled to each method's lattice, at a fixed length and at 0 K. A negative energy favours the boundary over the guest's lowest such site in the bulk. In 20 tests, twice the area moved such an energy by about 0.04 eV on average (3 to 6% of the mean size), and by 0.2 eV at most. The lab check above isn't of these energies.", "sort": "in place of Si", "distance_from_the_boundary's_plane_A": 0.38, "segregation_energy_eV": {"r²SCAN": -1.05, "PBEsol": -0.99, "RPBE": -0.95}}, "by_coverage": [{"guests_per_nm2": 1.37, "guests'_spacing_along_their_rows_and_between_those_A": [8.3, 8.8], "doubts": ["Some of these results are doubtful; see the notes after them."], "results": {"r²SCAN": {"specific_resistance_fOhm_m2": 1.91, "conductance_per_fOhm_m2": 0.2843, "perfect_crystal's_ballistic_conductance_per_fOhm_m2": 0.624, "percent_of_channels_reflected": 54.4, "program's_estimate_of_the_k_sum's_error_in_the_conductance_percent": 0.7}, "PBEsol": {"specific_resistance_fOhm_m2": 1.92, "conductance_per_fOhm_m2": 0.284, "perfect_crystal's_ballistic_conductance_per_fOhm_m2": 0.623, "percent_of_channels_reflected": 54.4, "program's_estimate_of_the_k_sum's_error_in_the_conductance_percent": 0.7}, "LAK": {"specific_resistance_fOhm_m2": 1.89, "conductance_per_fOhm_m2": 0.2874, "perfect_crystal's_ballistic_conductance_per_fOhm_m2": 0.628, "percent_of_channels_reflected": 54.2, "program's_estimate_of_the_k_sum's_error_in_the_conductance_percent": 0.7}}, "clean_boundary's_specific_resistance_fOhm_m2": {"r²SCAN": 1.94, "PBEsol": 1.92, "LAK": 1.91}, "added_resistance_fOhm_m2": {"r²SCAN": -0.03, "PBEsol": 0.0, "LAK": -0.02}, "added_as_percent_of_the_clean": {"r²SCAN": -1, "PBEsol": 0, "LAK": -1}, "agreement": "The change is within our margin of 3% in every method.", "in_r²SCAN": {"guest's_neighbours_within_1.25_times_its_shortest_bonds_A": {"Si": [2.5, 2.58, 2.61, 2.62, 2.64, 2.81, 2.91], "Ti": [2.76, 2.94, 2.95]}, "widening_over_the_clean_boundary_A": 0.12, "grains'_slide_from_the_start_A": 0.16, "largest_change_in_a_distance_under_3.5_A_from_the_start_A": 0.08, "guest's_Bader_charge_e": 0.63}, "notes_on_the_results": {"doubts": ["In r²SCAN and PBEsol and LAK this cell or the clean one lacks the second, refined self-consistent run, so their difference is less sure."]}}, {"guests_per_nm2": 2.74, "guests'_spacing_along_their_rows_and_between_those_A": [4.9, 7.5], "doubts": ["Some of these results are doubtful; see the notes after them."], "results": {"r²SCAN": {"specific_resistance_fOhm_m2": 2.7, "conductance_per_fOhm_m2": 0.2323, "perfect_crystal's_ballistic_conductance_per_fOhm_m2": 0.623, "percent_of_channels_reflected": 62.7, "program's_estimate_of_the_k_sum's_error_in_the_conductance_percent": 0.7}, "PBEsol": {"specific_resistance_fOhm_m2": 2.68, "conductance_per_fOhm_m2": 0.2333, "perfect_crystal's_ballistic_conductance_per_fOhm_m2": 0.622, "percent_of_channels_reflected": 62.5, "program's_estimate_of_the_k_sum's_error_in_the_conductance_percent": 0.7}, "LAK": {"specific_resistance_fOhm_m2": 2.66, "conductance_per_fOhm_m2": 0.2352, "perfect_crystal's_ballistic_conductance_per_fOhm_m2": 0.627, "percent_of_channels_reflected": 62.5, "program's_estimate_of_the_k_sum's_error_in_the_conductance_percent": 0.7}}, "clean_boundary's_specific_resistance_fOhm_m2": {"r²SCAN": 1.94, "PBEsol": 1.92, "LAK": 1.91}, "added_resistance_fOhm_m2": {"r²SCAN": 0.76, "PBEsol": 0.76, "LAK": 0.75}, "added_as_percent_of_the_clean": {"r²SCAN": 39, "PBEsol": 40, "LAK": 39}, "agreement": "All 3 methods with a value have it raise the resistance, by 39% to 40%.", "in_r²SCAN": {"guest's_neighbours_within_1.25_times_its_shortest_bonds_A": {"Si": [2.52, 2.55, 2.61, 2.65, 2.67, 2.7, 3.01], "Ti": [2.83, 2.96, 2.96]}, "widening_over_the_clean_boundary_A": 0.19, "grains'_slide_from_the_start_A": 0.1, "largest_change_in_a_distance_under_3.5_A_from_the_start_A": 0.31, "guest's_Bader_charge_e": 0.7}, "notes_on_the_results": {"doubts": ["In r²SCAN and PBEsol and LAK this cell or the clean one lacks the second, refined self-consistent run, so their difference is less sure."]}}], "the_boundary": {"about": "In r²SCAN, for the clean boundary in the periodic bicrystal. A bond joins unlike atoms within 3.47 Å. An atom is disturbed if its neighbours lie, as a root mean square, over a tenth of the shortest bond from their places in either grain.", "lattice_constants_A": [4.779, 8.228, 8.521], "energy_J_m2": 0.543, "excess_volume_A3_per_A2": -0.03, "repeat's_area_A2": 36.6, "the_boundary's_plane_is": "no mirror or glide plane", "disturbed_atoms_per_nm2": 32.8, "net_bonds_missing_per_nm2": 2.7, "shortest_distances_A": {"bicrystal": {"Si–Si": 2.42, "Si–Ti": 2.49, "Ti–Ti": 3.11}, "bulk": {"Si–Si": 2.52, "Si–Ti": 2.55, "Ti–Ti": 3.19}}}, "structure_at_2.74_guests_per_nm2": {"guest's_place_among_the_atoms_between_counted_from_0": 29, "repeat_in_the_plane_A": [[4.885, 0.0, 0.0], [1.3787, 7.4844, 0.0]], "lower_crystal": {"fills_the_heights_below_A": 2.973, "vectors_A": [[-4.885, 0.0, 0.0], [-1.3787, -7.4844, 0.0], [-2.5475, -3.482, 2.2912]], "atoms_A": [["Ti", 2.503, 3.423, 12.424], ["Ti", 3.777, 4.033, 9.56], ["Si", 5.05, 3.908, 5.579], ["Si", 5.05, 5.378, 7.813], ["Si", 3.777, 2.507, 7.24], ["Si", 3.777, 5.56, 11.88]]}, "atoms_between_A": [["Si", 3.882, 4.86, 3.237], ["Ti", 5.052, 2.385, 3.262], ["Si", 2.712, 7.39, 3.292], ["Si", 1.44, 5.996, 4.955], ["Ti", 2.608, 3.515, 4.985], ["Si", 3.777, 1.042, 5.016], ["Si", 1.335, 1.374, 5.519], ["Ti", 3.881, 6.384, 5.549], ["Si", 5.052, 3.911, 5.58], ["Si", 3.776, 2.508, 7.232], ["Ti", 0.064, 0.034, 7.276], ["Si", 2.612, 5.034, 7.296], ["Si", 5.049, 5.387, 7.817], ["Ti", 1.33, 2.9, 7.839], ["Si", 2.503, 0.422, 7.87], ["Si", 2.609, 6.506, 9.536], ["Ti", 3.779, 4.055, 9.562], ["Si", 4.935, 1.558, 9.564], ["Si", 2.494, 1.925, 10.104], ["Si", 1.343, 4.412, 10.159], ["Ti", 5.047, 6.91, 10.179], ["Ti", 1.26, 0.536, 11.84], ["Si", 4.929, 3.072, 11.847], ["Si", 3.761, 5.581, 11.972], ["Si", 1.243, 5.79, 12.252], ["Si", 3.711, 1.065, 12.308], ["Ti", 2.457, 3.423, 12.479], ["Si", 0.992, 1.836, 14.133], ["Ti", 4.869, 4.359, 14.199], ["Ta", 2.662, 6.332, 14.266], ["Ti", 3.453, 1.541, 14.875], ["Si", 2.393, 3.841, 15.013], ["Si", 5.166, 6.639, 15.132], ["Ti", 1.043, 0.426, 16.599], ["Si", 4.786, 2.897, 16.619], ["Si", 3.633, 5.442, 16.623], ["Ti", 1.203, 5.06, 17.111], ["Si", 2.332, 2.568, 17.142], ["Si", 3.505, 0.106, 17.356], ["Ti", 3.618, 3.915, 18.87], ["Si", 4.803, 1.469, 18.931], ["Si", 2.434, 6.376, 18.948], ["Si", 4.878, 6.039, 19.469], ["Si", 1.184, 3.542, 19.502], ["Ti", 2.343, 1.034, 19.5], ["Si", 2.455, 4.913, 21.172], ["Ti", 6.166, 7.394, 21.191], ["Si", 3.612, 2.386, 21.245], ["Si", 1.171, 2.053, 21.741], ["Ti", 4.895, 4.519, 21.768], ["Si", 3.725, 6.995, 21.809], ["Si", 3.619, 0.916, 23.46], ["Ti", 2.451, 3.395, 23.489], ["Si", 1.281, 5.869, 23.513]], "upper_crystal": {"fills_the_heights_above_A": 23.778, "vectors_A": [[4.885, 0.0, 0.0], [1.3787, 7.4844, 0.0], [2.5475, 3.482, 2.2912]], "atoms_A": [["Ti", 3.725, 4.002, 26.355], ["Ti", 2.451, 3.392, 23.491], ["Si", 1.178, 3.517, 19.51], ["Si", 1.178, 2.047, 21.744], ["Si", 2.451, 4.918, 21.171], ["Si", 2.451, 1.866, 25.811]]}}, "run_times": ["r²SCAN relaxation between two leads, in our DFT code (90 atoms): 16 s on one H200.", "r²SCAN relaxation of a bicrystal and its third vector, in our DFT code, 2 runs (144 atoms): 130 to 300 s each on 32 vCPUs (AMD EPYC, Intel Xeon).", "r²SCAN relaxation between two leads, in our DFT code, 2 runs (90 to 180 atoms): 70 to 177 s each on 32 vCPUs (AMD EPYC).", "r²SCAN transmission in our DFT code, 3 runs (132 to 264 atoms): 889 to 3,159 s each on 32 vCPUs (AMD EPYC).", "PBEsol transmission in our DFT code, 3 runs (132 to 264 atoms): 740 to 2,485 s each on 32 vCPUs (AMD EPYC).", "LAK transmission in our DFT code, 3 runs (132 to 264 atoms): 1,512 to 4,070 s each on 32 vCPUs (AMD EPYC, Intel Xeon).", "r²SCAN relaxation of a bicrystal and its third vector, in our DFT code, 2 runs (72 atoms): 73 to 118 s each on 16 vCPUs (AMD EPYC, Intel Xeon Platinum 8375C)."]}